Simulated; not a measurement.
{"formula": "Sr2GeAs2", "space_group": "P2_1/c", "property": "relaxed structure and formation energy", "method": {"name": "r²SCAN+rVV10", "program": "dft"}, "notes": ["A learned potential took the relaxation's first steps, and DFT finished it. No distortion of lower symmetry was looked for, except any that an order of spins or orbitals brings, so the crystal may be unstable against one.", "The hull is built from a list of measured and predicted phases of these elements, in the same method. Most of those were relaxed by a learned potential and then loosely by DFT, which in a few left the potential's cell as it was.", "A label such as Sr1 counts that element's sites, in the structure's order.", "Our list of phases has no other structure of this formula, so none was compared."], "caution": "Some of these results are doubtful; see the notes after them.", "structure": {"cell": {"a": 8.398, "b": 9.217, "c": 7.36, "beta": 105.68}, "sites": [["Sr", "4e", 0, 0.1365, 0.2532], ["Sr", "4e", 0.4766, 0.6635, 0.1041], ["Ge", "4e", 0.3576, 0.0385, 0.9797], ["As", "4e", 0.231, 0.606, 0.6726], ["As", "4e", 0.243, 0.1093, 0.6592]], "relaxed_in": "r²SCAN+rVV10", "before_relaxation": {"source": "a guess, made by putting other elements into another crystal's structure, and relaxing or resizing it with learned potentials", "space_group": "P2_1/c", "cell": {"a": 8.43, "b": 9.317, "c": 7.398, "beta": 105.86}, "sites": [["Sr", "4e", 0.0004, 0.1363, 0.2535], ["Sr", "4e", 0.4785, 0.6641, 0.1036], ["Ge", "4e", 0.3593, 0.0337, 0.9778], ["As", "4e", 0.2341, 0.6063, 0.6733], ["As", "4e", 0.2424, 0.1065, 0.6596]]}}, "values": {"formation_energy_eV_per_atom": -1.052, "energy_above_hull_meV_per_atom": 23, "cohesive_energy_eV_per_atom": 3.87, "band_gap_eV": 0.71, "gap_is_direct": false, "least_direct_gap_eV": 1.04, "density_g_per_cm3": 4.82, "volume_Å3_per_atom": 27.42, "magnetic_order": "none", "dimensions_of_bonding": 3, "is_polar": false, "nearest_neighbours_Å": {"Ge–As": 2.38, "Sr–As": 3.1}, "neighbours": {"Sr1": "6 As at 3.12 to 3.30 Å [SrAs₆ octahedron, angles 81 to 99°]", "Sr2": "6 As at 3.10 to 3.57 Å, 2 Ge at 3.21 and 3.22 Å and 1 Sr at 3.45 Å [SrAs₆ trigonal prism]", "Ge": "2 As at 2.38 and 2.39 Å and 1 Ge at 2.43 Å", "As1": "1 Ge at 2.39 Å and 6 Sr at 3.10 to 3.57 Å", "As2": "1 Ge at 2.38 Å and 6 Sr at 3.14 to 3.47 Å"}, "lowest_mixture_of_other_formulas": [{"formula": "Sr4GeAs4", "space_group": "P-43n", "share_of_atoms": 0.9, "formation_energy_eV_per_atom": -1.195, "structure_is_from": "the Materials Project"}, {"formula": "Ge", "share_of_atoms": 0.1}], "energy_above_that_mixture_meV_per_atom": 23}, "notes_on_the_results": {"notes": ["Through its 6 As, Sr1 shares a face with 1 Sr, edges with 9 Sr, and corners with 9 Sr (Sr–As–Sr 125 to 177°). Through its 6 As, Sr2 shares faces with 2 Sr, edges with 7 Sr, and corners with 9 Sr (Sr–As–Sr 125 to 177°). That count leaves out Ge.", "The formation energy is relative to fcc Sr (ferromagnetic in r²SCAN+rVV10, unlike the real metal; the moments lower that metal by about 8 meV per Sr atom), diamond Ge and grey As.", "The relaxed crystal is itself among the listed phases, one built by analogy with a form of Ba₂GeAs₂.", "No moments survive from a start with parallel spins.", "The band gap is indirect, from a point near k = (0, 0.42, 0) to a point near k = (0.18, 0, 0.38). The least direct gap lies at a point near k = (0.36, 0, −0.28). Here k is in the reciprocal axes of the conventional cell.", "At its size, the gap in r²SCAN+rVV10 is typically 20 to 40% too narrow, by our tests, and can be under half the real one."], "on_the_method": {"known_error": "On compounds with a large volume per atom in our tests, it missed measured formation enthalpies by 0.06 eV per atom and volumes by 1.7% on average. Its competing phases and elements may have used any of our builds. Put on one zero, their energies agreed within 0.13 meV per atom in nine of ten, but about one magnetic run in fifty ended in another state."}}, "run_times": {"relaxation_and_ground_state": ["The learned potential PET-MAD, first guess at the structure, which DFT may not use (20 atoms): 15 s on 4 vCPUs (AMD EPYC).", "r²SCAN+rVV10 single point, 2 runs (20 atoms): 13 s (20 k-points, spin-polarised) and 14 s (72 k-points) on 16 vCPUs (AMD EPYC).", "r²SCAN+rVV10 relaxation (20 atoms, 36 k-points, 6 steps): 19 s on 16 vCPUs (AMD EPYC).", "r²SCAN+rVV10 single point with band energies, 4 runs (20 atoms, 40 k-points): from 14 s (bands at 8 k-points) to 48 s (bands at 110 k-points) on 16 vCPUs (AMD EPYC), summing to 1.8 min.", "Together these used 42 vCPU-minutes."]}}